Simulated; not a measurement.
{"material": "SnSe on PtSe₂", "family": "stacked monolayers of unlike semiconductors", "design": {"first": "PtSe2", "second": "SnSe"}, "what": "The band offsets of one monolayer on another. The barrier for an electron is the second sheet's conduction edge less the first's, and for a hole the first's valence edge less the second's. Where a sheet's two faces are of different elements, the one named last faces the other sheet. A polar sheet's free structure may be given either way up. No sheet's stability was tested. Structures are Cartesian, in Å.", "method": "Each free sheet is relaxed in r²SCAN+rVV10 within its structure type, after a rough relaxation in PBEsol. Its band edges against the vacuum are HSE06's, with r²SCAN's shift by spin–orbit coupling. A slightly strained common cell, relaxed in r²SCAN+rVV10, adds the dipole that joining makes. It stands for a twisted or incommensurate stack, on which the spacing and binding depend. The sheets' mixing of states and screening of each other are left out, as are excitons, and an alloy is one ordered cell. All is in VASP, without spin polarisation.", "check_against_measurements": {"summary": "No barrier for electrons was scored against a measurement in this family. Five between dichalcogenides of Mo, W or Pt were missed by 0.07 eV on average (Baranowski 2017, Li 2021, Catanzaro 2023, Zhao 2024, Zhang 2025). The one that was found for another sheet, from MoS₂ into BN, is converted from two measurements for holes that disagree (Xing 2020, Huberich 2026), and the calculation is 1.3 eV under their mean. The barrier for holes failed its check, mostly through doubtful measurements that it missed by up to 2.8 eV, as from WSe₂ into SnS₂ (Zribi 2019). It was 0.4 to 0.5 eV too small into BN from three dichalcogenides (Ulstrup 2019, Sushko 2020, Magorrian 2022), and 0.4 too large from MoSe₂ into PbI₂ (Xiao 2020). From WS₂ into GaS it is 0.97 eV, against 0.58 for stoichiometric GaS and 0.92 for a sulphur-poor film (Lu 2021). The least change below is a guess from those misses. No binding energy was checked.", "properties": {"barrier for electrons": {"bar": "unchecked", "least_change_taken_as_resolved": "0.6 eV"}}, "failed": {"barrier for holes": "an error in a change of 1.12 eV, against a bar of 0.35 and 1.07 for predicting no change, mostly through three doubtful measurements among nine"}}, "first": {"name": "PtSe2", "formula": "PtSe2", "structure_type": "octahedra, like CdI₂", "edges_against_the_facing_vacuum_eV": {"r2SCAN": {"valence": -5.928, "conduction": -4.34}, "HSE06": {"valence": -6.099, "conduction": -4.167}, "HSE06_with_spin_orbit_shift": {"valence": -5.895, "conduction": -4.154}}, "edges_in_this_cell's_zone": ["Γ", "0.49 Å⁻¹ from Γ"], "gap_eV": 1.741, "least_direct_gap_eV": 2.075, "vacuum_rise_from_far_to_facing_side_eV": 0.0, "before_relaxing": {"symbols": ["Se", "Pt", "Se"], "cell": [[3.6608, 0.0, 0.0], [-1.8304, 3.170346, 0.0], [0.0, 0.0, 16.888908]], "positions": [[-0.0, 2.113564, 7.0], [0.0, 0.0, 8.444454], [1.8304, 1.056782, 9.888908]]}, "relaxed": {"symbols": ["Se", "Pt", "Se"], "cell": [[3.688999, 0.0, 0.0], [-1.844499, 3.194767, 0.0], [0.0, 0.0, 16.65252]], "positions": [[-0.0, 2.129845, 7.0], [-0.0, 0.0, 8.32626], [1.844499, 1.064922, 9.65252]]}}, "second": {"name": "SnSe", "formula": "SnSe", "structure_type": "puckered, like black phosphorus", "edges_against_the_facing_vacuum_eV": {"r2SCAN": {"valence": -4.606, "conduction": -3.235}, "HSE06": {"valence": -4.74, "conduction": -3.15}, "HSE06_with_spin_orbit_shift": {"valence": -4.735, "conduction": -3.224}}, "edges_in_this_cell's_zone": ["0.56 Å⁻¹ from Γ", "0.63 Å⁻¹ from Γ"], "gap_eV": 1.51, "least_direct_gap_eV": 1.711, "vacuum_rise_from_far_to_facing_side_eV": -0.0, "before_relaxing": {"symbols": ["Sn", "Se", "Sn", "Se"], "cell": [[4.2735, 0.0, 0.0], [0.0, 4.7138, 0.0], [0.0, 0.0, 16.7454]], "positions": [[0.0, 0.188552, 9.7454], [2.13675, 2.168348, 9.7454], [2.13675, 2.545452, 7.0], [0.0, -0.188552, 7.0]]}, "relaxed": {"symbols": ["Sn", "Se", "Sn", "Se"], "cell": [[4.174051, 0.0, 0.0], [0.0, 4.486078, 0.0], [0.0, 0.0, 16.911539]], "positions": [[0.0, 0.180593, 9.911539], [2.087026, 2.062446, 9.670984], [2.087026, 2.423632, 7.0], [0.0, 4.305485, 7.240555]]}}, "alignment": "type II, with electrons in PtSe₂ and holes in SnSe, 0.87 eV apart", "barriers_from_first_into_second_eV": {"electron": 0.642, "hole": -0.873}, "stack": {"principal_strains": [[0.0134, -0.0075], [0.0077, -0.0129]], "spacing_A": 3.22, "rigid_binding_meV_per_A2": 21.18, "rise_of_second_sheet_by_the_dipole_eV": -0.288, "before_relaxing": {"symbols": ["Se", "Pt", "Se", "Se", "Pt", "Se", "Se", "Pt", "Se", "Se", "Pt", "Se", "Se", "Pt", "Se", "Se", "Pt", "Se", "Se", "Pt", "Se", "Se", "Pt", "Se", "Se", "Pt", "Se", "Se", "Pt", "Se", "Se", "Pt", "Se", "Sn", "Se", "Sn", "Se", "Sn", "Se", "Sn", "Se", "Sn", "Se", "Sn", "Se", "Sn", "Se", "Sn", "Se", "Sn", "Se", "Sn", "Se", "Sn", "Se", "Sn", "Se", "Sn", "Se", "Sn", "Se"], "cell": [[9.828105, 0.0, 0.0], [0.957595, 13.26666, 0.0], [0.0, 0.0, 23.380059]], "positions": [[7.190467, 8.844439, 7.0], [7.9312, 10.85454, 8.32626], [5.817433, 10.45252, 9.65252], [7.822769, 5.226259, 7.0], [8.563501, 7.23636, 8.32626], [6.449735, 6.83434, 9.65252], [8.45507, 1.60808, 7.0], [9.195803, 3.61818, 8.32626], [7.082036, 3.21616, 9.65252], [3.703665, 10.050499, 7.0], [4.444397, 12.0606, 8.32626], [2.330631, 11.65858, 9.65252], [4.335966, 6.432319, 7.0], [5.076699, 8.44242, 8.32626], [2.962932, 8.0404, 9.65252], [4.968268, 2.814139, 7.0], [5.709001, 4.82424, 8.32626], [3.595234, 4.42222, 9.65252], [6.558165, 12.462619, 7.0], [6.341303, 1.20606, 8.32626], [4.227536, 0.80404, 9.65252], [0.849164, 7.638379, 7.0], [1.589897, 9.64848, 8.32626], [9.304235, 9.24646, 9.65252], [1.481466, 4.020199, 7.0], [2.222199, 6.0303, 8.32626], [9.936537, 5.62828, 9.65252], [2.113768, 0.40202, 7.0], [2.8545, 2.41212, 8.32626], [0.740734, 2.0101, 9.65252], [10.044967, 11.256559, 7.0], [0.0, 0.0, 8.32626], [8.671933, 12.86464, 9.65252], [5.506895, 11.465127, 13.46852], [6.377602, 8.774862, 13.709075], [6.705711, 8.622271, 16.380059], [9.254032, 9.722481, 16.139504], [9.582141, 9.56989, 13.46852], [10.452848, 6.879625, 13.709075], [0.952852, 6.727034, 16.380059], [3.501173, 7.827244, 16.139504], [3.829282, 7.674653, 13.46852], [4.699989, 4.984388, 13.709075], [5.028097, 4.831797, 16.380059], [7.576418, 5.932007, 16.139504], [7.904527, 5.779416, 13.46852], [8.775234, 3.08915, 13.709075], [9.103343, 2.93656, 16.380059], [1.823559, 4.036769, 16.139504], [2.151668, 3.884179, 13.46852], [3.022375, 1.193913, 13.709075], [3.350484, 1.041323, 16.380059], [5.898805, 2.141532, 16.139504], [6.226914, 1.988942, 13.46852], [8.055216, 12.565336, 13.709075], [8.383325, 12.412745, 16.380059], [9.97405, 0.246295, 16.139504], [1.43165, 13.360364, 13.46852], [2.302357, 10.670099, 13.709075], [2.630465, 10.517508, 16.380059], [5.178786, 11.617718, 16.139504]]}, "relaxed": {"symbols": ["Se", "Pt", "Se", "Se", "Pt", "Se", "Se", "Pt", "Se", "Se", "Pt", "Se", "Se", "Pt", "Se", "Se", "Pt", "Se", "Se", "Pt", "Se", "Se", "Pt", "Se", "Se", "Pt", "Se", "Se", "Pt", "Se", "Se", "Pt", "Se", "Sn", "Se", "Sn", "Se", "Sn", "Se", "Sn", "Se", "Sn", "Se", "Sn", "Se", "Sn", "Se", "Sn", "Se", "Sn", "Se", "Sn", "Se", "Sn", "Se", "Sn", "Se", "Sn", "Se", "Sn", "Se"], "cell": [[9.828105, 0.0, 0.0], [0.957595, 13.26666, 0.0], [0.0, 0.0, 22.830212]], "positions": [[7.177933, 8.852599, 7.021595], [7.93292, 10.863945, 8.337189], [5.827295, 10.4419, 9.657849], [7.806669, 5.217563, 7.011876], [8.558514, 7.223383, 8.336811], [6.452086, 6.823605, 9.667804], [8.445098, 1.624465, 7.006842], [9.19715, 3.616696, 8.342249], [7.095891, 3.211858, 9.666603], [3.690726, 10.066757, 7.007423], [4.449026, 12.064012, 8.33894], [2.338444, 11.66345, 9.650162], [4.319902, 6.42879, 7.017514], [5.074318, 8.438731, 8.332472], [2.964153, 8.039953, 9.649565], [4.952051, 2.823424, 7.020849], [5.705862, 4.821662, 8.344366], [3.603778, 4.408713, 9.671991], [6.549729, 12.476057, 7.019213], [6.343695, 1.210633, 8.337028], [4.25309, 0.791244, 9.673224], [0.8367, 7.638292, 7.021027], [1.587863, 9.65719, 8.32092], [9.317542, 9.231578, 9.640721], [1.471994, 4.019273, 7.0223], [2.218013, 6.022049, 8.346408], [9.939029, 5.60843, 9.671791], [2.116891, 0.413864, 7.013964], [2.856722, 2.408987, 8.350946], [0.753271, 1.999557, 9.671589], [10.024196, 11.279957, 7.0], [0.004407, 0.008475, 8.322581], [8.699015, 12.868226, 9.653341], [5.489595, 11.458025, 12.882709], [6.409041, 8.799157, 13.093337], [6.698136, 8.610019, 15.791027], [9.256512, 9.738873, 15.637104], [9.567584, 9.57549, 12.936902], [0.651035, 6.9142, 13.098993], [0.940162, 6.720512, 15.795681], [3.506836, 7.840478, 15.6069], [3.834839, 7.655675, 12.916309], [4.727323, 4.981353, 13.113736], [5.018408, 4.817601, 15.799842], [7.582665, 5.955106, 15.542543], [7.912561, 5.75483, 12.852941], [8.785503, 3.092899, 13.104016], [9.100316, 2.916357, 15.794221], [1.827988, 4.064321, 15.545911], [2.137319, 3.871565, 12.851298], [3.013799, 1.221509, 13.114212], [3.335417, 1.025634, 15.805964], [5.89956, 2.161496, 15.562197], [6.20372, 1.9686, 12.872442], [8.062092, 12.57284, 13.147994], [8.363131, 12.398048, 15.830212], [0.14894, 0.260706, 15.547204], [0.459747, 0.060922, 12.856844], [2.337528, 10.658359, 13.129662], [2.620962, 10.496508, 15.814847], [5.182509, 11.636718, 15.581384]]}}, "run_times": ["r²SCAN+rVV10 relaxation of a free sheet in VASP, on 9×9 k-points (3 atoms): 258 s on 16 vCPUs (Intel Xeon).", "r²SCAN and HSE06 bands of a free sheet in VASP, on 12×12 k-points (3 atoms): 101 s on 16 vCPUs (AMD EPYC).", "r²SCAN bands of a free sheet with spin–orbit coupling in VASP, on 24×24 k-points (3 atoms): 111 s on 16 vCPUs (AMD EPYC).", "r²SCAN+rVV10 relaxation of a free sheet in VASP, on 8×8 k-points (4 atoms): 1,652 s on 16 vCPUs (AMD EPYC).", "r²SCAN and HSE06 bands of a free sheet in VASP, on 12×10 k-points (4 atoms): 305 s on 16 vCPUs (AMD EPYC).", "r²SCAN bands of a free sheet with spin–orbit coupling in VASP, on 36×30 k-points (4 atoms): 1,364 s on 16 vCPUs (AMD EPYC).", "r²SCAN+rVV10 search for the stack's spacing in VASP, on 3×2 k-points (61 atoms): 1,848 s on 60 vCPUs (AMD EPYC).", "r²SCAN+rVV10 relaxation of the stack in VASP, on 3×2 k-points, 2 runs (61 atoms): 895 to 1,873 s each on 60 vCPUs (AMD EPYC, Intel Xeon).", "r²SCAN+rVV10 energy and dipole of the stack in VASP, on 3×2 k-points (61 atoms): 833 s on 60 vCPUs (AMD EPYC).", "r²SCAN+rVV10 energy and dipole of the stack's lower sheet in VASP, on 3×2 k-points (33 atoms): 314 s on 60 vCPUs (AMD EPYC).", "r²SCAN+rVV10 energy and dipole of the stack's upper sheet in VASP, on 3×2 k-points (28 atoms): 353 s on 60 vCPUs (Intel Xeon)."]}